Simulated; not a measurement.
{"subject": "Diffusion of one W adatom on Mo(110) with Zn in a quarter of its top layer", "series": ["Adatoms on Mo(110) with Zn in a quarter of its top layer, in which the adatom changes", "W adatoms on Mo(110), with a solute in a quarter of its top layer, in which the solute changes"], "substrate": "The cell has Mo₆₀Zn₄ and one adatom, in 10.89 × 10.89 Å at 109°, and is 22.2 Å high. It was cut from the bcc crystal (a = 3.143 Å in r²SCAN+rVV10), with close-packed rows along x, and its lowest 32 atoms are held. The added element's arrangement is a chosen model, p(2×2), and wasn't compared with others, such as mixed, clustered or misfitted ones. The clean slab was relaxed in each semilocal method, also from one random shake, which found nothing lower by over 0.02 eV. No other reconstruction was tried, whatever the real face does.", "method": {"r²SCAN+rVV10": "Plane-wave PAW in the DFT code, with a cutoff of 450 eV (the middle of a smooth one), 3 × 3 k-points centred on Γ, Gaussian smearing of 0.15 eV extrapolated to zero, and a dipole correction. Spin is collinear, with a free moment. Each site and saddle is converged to 0.03 eV/Å on DFT's own forces, and each saddle's DFT curvature along its path is negative or nearly zero, unless a doubt says otherwise. Forces had an SCF tolerance of 1e-6 eV an atom, which is looser than the default. Each energy had the default, and the program's search for lower electronic states.", "PBEsol": "Converged in the same way at its own lattice constant (-0.4%), with a cutoff of 420 eV. Its points began at r²SCAN+rVV10's, and it had no search of its own for other sites or paths.", "RPBE": "Converged in the same way at its own lattice constant (+1.0%), with a cutoff of 420 eV. Its points began at r²SCAN+rVV10's, and it had no search of its own for other sites or paths.", "search": "The learned potential PET-MAD-S v1.6.0 and then PET-OMAD-S v1.0.0, corrected to this case's 27 r²SCAN+rVV10 points, proposed the structures. From 14 unlike places it found 2 sites and traced 4 paths between sites, and 5 exchanges with one surface atom, of which DFT followed the lowest if it came within about 0.6 eV of the hops. Every energy here is DFT's, but which sites a saddle joins, and the stability of each point in other directions, rest on that corrected potential.", "left_out": "The energies have no zero-point or thermal part, and no spin–orbit coupling. The cell is neutral, and the surface has no defects but those named."}, "known_errors": ["No measurement on a strained, capped, alloyed or partly covered metal was compared. Against 87 measured barriers on flat faces, mostly of metals, r²SCAN+rVV10's median error is 26% (0.08 eV), more often too high than too low, which misses our mark of 20%. Between cases that share an adatom or a substrate and differ by over 0.1 eV, it has the right order in 169 of 186 pairs, with a mean error of 47% of the mean difference. The measurements have errors too, and those of different laboratories sometimes differ severalfold. On the 67 that all three have, the median errors are 25% in r²SCAN+rVV10, 26% in PBEsol and 19% in RPBE.", "Against 26 measured adsorption energies of metal atoms, nearly all on metals, r²SCAN+rVV10's median error is 26% (0.53 eV; always guessing the measured median gives 15%), and it binds too strongly in 21. That misses our mark of 10%.", "A harder search from other starts, begun on another potential, was made for 24 random cases of this sort. It changed none of 31 barriers by over 0.03 eV, and 2 more had a value in only one of the searches. Rearranged structures are only met by chance, and it met one over 0.1 eV below the usual search's lowest in 1 of those cases. In one its lowest site was 1.6 eV (20%) higher.", "In 15 random cases on flat metals, two more layers with a finer k-mesh and more vacuum changed barriers by a mean of 0.01 eV (2% of their mean size) and at most 0.03 eV, and adsorption energies by a mean of 0.04 eV (1% or less of their mean size) and at most 0.14 eV. In 1 case the larger cell gave no barrier. In one more the two cells' lowest sites were unlike structures, 2.8 eV apart.", "In 11 random cases on flat metals, a wider cell changed barriers by a mean of 0.01 eV (3% of their mean size) and at most 0.07 eV, and adsorption energies by a mean of 0.04 eV (1% of their mean size) and at most 0.11 eV. In one more the two cells' lowest sites were unlike structures, 1.1 eV apart."], "meanings": "An adsorption energy is from the clean slab and the free atom, and is negative where the atom binds. A barrier for hopping is the highest saddle on the lowest route that was found from the adatom's lowest site to a copy of it, less that site's energy. A structure counts as rearranged, and not as a site, if an atom of the slab has left its place, or if the adatom lies over 2 Å below where it would touch the slab from above (by covalent radii). In an exchange the adatom takes a surface atom's place, and that atom becomes the adatom. Its barrier also counts from the lowest site.", "energies_eV": {"barrier for hopping, in the easiest direction": {"r²SCAN+rVV10": 1.637, "PBEsol": 1.687, "RPBE": 1.703}, "barrier for exchange with a surface atom": {"r²SCAN+rVV10": 1.2, "PBEsol": 1.091, "RPBE": 1.082}, "adsorption energy": {"r²SCAN+rVV10": -6.374, "PBEsol": -7.245, "RPBE": -5.989}, "energy after an exchange, from the adatom's lowest site": {"r²SCAN+rVV10": -1.742}}, "agreement_between_methods": ["The barrier for hopping spans 0.066 eV among these 3 methods, or 4% of their mean size.", "The adsorption energy spans 1.256 eV among these 3 methods, or 19% of their mean size.", "Of the easiest hop and exchange, exchange is lower in r²SCAN+rVV10, PBEsol and RPBE.", "They agree on the sign of each energy that more than one of them gives."], "rates_per_second": {"about": "At 25, 100, 250 and 400 °C, for crossing one copy of that saddle from the site that its barrier counts from, by transition-state theory with no tunnelling or recrossing. Every method takes r²SCAN+rVV10's prefactors, which treat the adatom alone, on a held slab, as a quantum harmonic oscillator. The prefactors haven't been checked against measurements, and an error of 0.1 eV in a barrier changes a rate 49-fold at 25 °C and 5.6-fold at 400 °C.", "hopping, in the easiest direction": {"prefactor": "2.0e12, 2.0e12, 2.0e12, 2.0e12 (from vibrations of 2.0, 3.0 and 5.5 THz at the site, and 3.2 and 5.2 THz across the saddle)", "r²SCAN+rVV10": "4.3e-16, 1.6e-10, 3.4e-4, 1.1e0", "PBEsol": "6.1e-17, 3.3e-11, 1.1e-4, 4.7e-1", "RPBE": "3.3e-17, 2.0e-11, 7.8e-5, 3.5e-1", "fastest_over_slowest": "13, 7.8, 4.3, 3.1"}, "exchange with a surface atom": {"prefactor": "2.0e12, 2.0e12, 2.0e12, 2.0e12 (assumed to be that for hopping in the easiest direction, so these rates may be tenfold off or more)", "r²SCAN+rVV10": "1.0e-8, 1.2e-4, 5.5e0, 2.1e3", "PBEsol": "7.2e-7, 3.7e-3, 6.1e1, 1.4e4", "RPBE": "1.0e-6, 4.9e-3, 7.5e1, 1.6e4", "fastest_over_slowest": "99, 39, 14, 7.6"}}, "routes_in_r²SCAN+rVV10": {"barrier for hopping, in the easiest direction": "Routes of this height span the whole plane. On the corrected potential one of them has 2 moves, of 2.4 and 3.0 Å, and advances by (-5.4, 0.0) Å.", "barrier for exchange with a surface atom": "On the corrected potential the Zn atom that is pushed out ends 3.4 Å from where the adatom was."}, "sites_and_saddles_in_r²SCAN+rVV10": {"lowest site": {"place": "0.3 Å from a long bridge (the lattice's own site)", "nearest_neighbours_A": "2 Mo at 2.38, 1 Mo at 2.64", "height_over_the_clean_slab's_outermost_atom_A": 1.59, "most_displaced_atom_of_the_slab": "Zn, by 0.20 Å", "adatom's_Bader_charge_e": -0.18, "adatom's_Hirshfeld_moment_muB": 0.0, "change_in_the_work_function_eV": -0.33, "atoms_around_the_adatom_A": "W 0.00 0.00 0.00; Mo -1.15 -1.11 -1.77; Mo 0.66 1.45 -1.77; Mo 1.64 -1.16 -1.72; Zn -2.03 1.44 -1.39; Mo -0.28 0.20 -3.90; Zn -0.26 -3.71 -1.58; Zn 3.41 1.49 -1.58"}, "saddle of the hop": {"energy_over_the_lowest_site_eV": 1.637, "place": "a short bridge", "nearest_neighbours_A": "1 Mo at 2.25", "height_over_the_clean_slab's_outermost_atom_A": 1.62, "most_displaced_atom_of_the_slab": "Zn, by 0.33 Å", "adatom's_Bader_charge_e": -0.12, "adatom's_Hirshfeld_moment_muB": 0.68, "cell's_moment_muB": 0.73, "change_in_the_work_function_eV": -0.29, "adatom's_rough_share_of_the_motion_along_the_path": 0.89, "atoms_around_the_adatom_A": "W 0.00 0.00 0.00; Mo 1.39 -0.16 -1.76; Zn -1.56 -0.13 -1.87; Mo 0.46 2.37 -1.75; Mo -0.40 -2.54 -1.70; Mo -2.23 2.44 -1.78; Mo 2.32 -2.76 -1.81; Mo -0.39 1.15 -3.95"}, "saddle of the exchange": {"energy_over_the_lowest_site_eV": 1.2, "nearest_neighbours_A": "1 Mo at 2.42, 2 Mo at 2.46, 1 Zn at 2.52", "height_over_the_clean_slab's_outermost_atom_A": 1.0, "most_displaced_atom_of_the_slab": "Zn, by 1.62 Å, with its neighbours 1 W at 2.52, 1 Mo at 2.57, 1 Mo at 2.65, 1 Mo at 2.66 Å", "adatom's_Bader_charge_e": -0.19, "adatom's_Hirshfeld_moment_muB": 0.0, "change_in_the_work_function_eV": -0.03, "adatom's_rough_share_of_the_motion_along_the_path": 0.25, "atoms_around_the_adatom_A": "W 0.00 0.00 0.00; Mo -1.21 -1.71 -1.22; Mo 1.71 -1.31 -1.19; Mo -1.81 1.18 -1.19; Zn 1.45 2.06 0.16; Mo -0.09 -0.13 -3.22; Mo 3.52 1.09 -1.20; Mo -0.15 3.68 -1.20"}, "end of the exchange": {"energy_over_the_lowest_site_eV": -1.742, "nearest_neighbours_A": "1 Zn at 2.58, 2 Mo at 2.66, 3 Mo at 2.67, 1 Mo at 2.68, 2 Mo at 3.08, 1 Mo at 3.16", "height_over_the_clean_slab's_outermost_atom_A": -0.14, "most_displaced_atom_of_the_slab": "Zn, by 2.46 Å, with its neighbours 1 W at 2.58, 1 Mo at 2.59, 1 Mo at 2.91, 1 Mo at 2.92 Å", "place": "in the place of the atom that it pushed out", "adatom's_Bader_charge_e": -0.17, "adatom's_Hirshfeld_moment_muB": 0.0, "change_in_the_work_function_eV": -0.07, "atoms_around_the_adatom_A": "W 0.00 0.00 0.00; Zn 0.96 1.37 1.97; Mo 0.89 -2.51 -0.02; Mo -2.66 0.00 -0.02; Mo -0.90 -1.27 -2.17; Mo 2.67 0.03 0.02; Mo -0.86 2.53 0.02; Mo 0.92 1.31 -2.15; Mo 1.81 -1.25 -2.15; Mo -1.78 1.29 -2.15; Mo -1.82 -2.58 -0.05; Mo 1.88 2.67 -0.07"}, "other site 1": {"energy_over_the_lowest_site_eV": 0.259, "place": "a long bridge (the lattice's own site)", "nearest_neighbours_A": "1 Mo at 2.38, 1 Zn at 2.50, 2 Mo at 2.55", "height_over_the_clean_slab's_outermost_atom_A": 1.38, "most_displaced_atom_of_the_slab": "Zn, by 0.34 Å", "adatom's_Bader_charge_e": -0.18, "adatom's_Hirshfeld_moment_muB": 0.0, "change_in_the_work_function_eV": -0.27, "atoms_around_the_adatom_A": "W 0.00 0.00 0.00; Mo -1.02 -1.44 -1.60; Zn 1.18 1.67 -1.43; Mo -1.58 1.35 -1.48; Mo 1.79 -1.04 -1.48; Mo 0.08 0.11 -3.69; Mo 0.09 -3.83 -1.56; Mo -3.65 -1.19 -1.56"}}, "clean_surface": {"work_function_eV": {"r²SCAN+rVV10": 4.56, "PBEsol": 4.55, "RPBE": 4.29}, "top_layer's_d_band_centre_from_the_Fermi_level_eV": {"r²SCAN+rVV10": {"Mo": -0.16, "Zn": -6.75}}}, "free_atom": {"moment_muB": {"r²SCAN+rVV10": 6.0, "PBEsol": 6.0, "RPBE": 6.0}, "note": "Each is that method's lowest state, while the real atom has 4 unpaired electrons (by ASE's table)."}, "run_times": ["r²SCAN+rVV10 relaxation of a bulk metal in the DFT code (1 atoms): 9 s on 8 vCPUs (AMD EPYC).", "r²SCAN+rVV10 relaxation of a clean slab (64 atoms): 408 s on 16 vCPUs (AMD EPYC).", "search for sites and paths on the learned potential PET-MAD-S v1.6.0 (65 atoms): 334 s on 8 vCPUs (AMD EPYC).", "r²SCAN+rVV10 single points that steer the search in the DFT code, 7 runs (65 atoms): 12 to 23 s each on one H100.", "search for sites and paths on the learned potential PET-OMAD-S v1.0.0, corrected to the DFT points so far, 3 runs (65 atoms): 174 to 381 s each on 8 vCPUs (AMD EPYC, Intel Xeon).", "r²SCAN+rVV10 points that settle a minimum, and its search for lower states, in the DFT code, 3 runs (65 atoms): 39 to 47 s each on one H100.", "r²SCAN+rVV10 points that settle a saddle, and its search for lower states, in the DFT code, 2 runs (65 atoms): 52 to 59 s each on one H100.", "r²SCAN+rVV10 single point of a clean slab, with the search for lower states, in the DFT code (64 atoms): 720 s on 16 vCPUs (Intel Xeon).", "r²SCAN+rVV10 states of a free atom in the DFT code (1 atoms): 31 s on 8 vCPUs (AMD EPYC).", "r²SCAN+rVV10 single points for the adatom's vibrations in the DFT code, 2 runs (65 atoms): 29 to 35 s each on one H100.", "PBEsol relaxation of a bulk metal in the DFT code (1 atoms): 7 s on 8 vCPUs (AMD EPYC).", "PBEsol relaxation of a clean slab, 2 runs (64 atoms): 37 to 331 s each on 16 vCPUs (AMD EPYC).", "PBEsol single point of a clean slab, with the search for lower states, in the DFT code (64 atoms): 362 s on 16 vCPUs (AMD EPYC).", "PBEsol states of a free atom in the DFT code (1 atoms): 13 s on 8 vCPUs (AMD EPYC).", "PBEsol points that settle a minimum, and its search for lower states, in the DFT code, 2 runs (65 atoms): 29 to 36 s each on one H100.", "PBEsol points that settle a saddle, and its search for lower states, in the DFT code, 2 runs (65 atoms): 33 to 34 s each on one H100.", "RPBE relaxation of a bulk metal in the DFT code (1 atoms): 7 s on 8 vCPUs (AMD EPYC).", "RPBE relaxation of a clean slab, 2 runs (64 atoms): 33 to 485 s each on 16 vCPUs (AMD EPYC).", "RPBE single point of a clean slab, with the search for lower states, in the DFT code (64 atoms): 499 s on 16 vCPUs (Intel Xeon).", "RPBE states of a free atom in the DFT code (1 atoms): 13 s on 8 vCPUs (AMD EPYC).", "RPBE points that settle a minimum, and its search for lower states, in the DFT code, 2 runs (65 atoms): 33 to 38 s each on one H100.", "RPBE points that settle a saddle, and its search for lower states, in the DFT code, 2 runs (65 atoms): 42 to 46 s each on one H100."]}